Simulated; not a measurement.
{"formula": "LaMg3Bi3", "space_group": "R-3", "property": "electronic permittivity and Born charges", "method": {"name": "HSE06 perturbation theory, with the ions held, on the structure from r²SCAN+rVV10", "program": "dft", "known_error": "In our tests of HSE06 on 19 crystals without moments, the electronic permittivity was typically 2% from the measured one, and at worst 35% too low."}, "notes": ["The indices and the reflectance, at normal incidence, hold well below the gap and above the vibrations, and the polarisability is by Clausius and Mossotti's relation. A single permittivity is a mean over directions, and the single index and the reflectance follow from the mean electronic permittivity. The principal indices are listed lowest first, and the birefringence is their spread.", "Tensors have x along a and y in the plane of a and b, and a Born tensor is that of the atom at its site's listed position, with a row for each direction of the field.", "The structure's stability wasn't tested in HSE06.", "The values leave out spin–orbit coupling.", "The remaining notes are on the crystal's structure and ground state.", "Without spin–orbit coupling, the gap in r²SCAN+rVV10 of a compound of Pb, Bi or Po can be far wider than the real one, as it is in PbTe and Bi₂Te₃.", "With spin–orbit coupling a gap in r²SCAN+rVV10 is usually too narrow, so it needn't be nearer the real one than the gap without."], "caution": "Some of these results are doubtful; see the notes after them.", "values": {"electronic_permittivity": 12.8, "refractive_index": 3.58, "principal_refractive_indices": [3.509, 3.509, 3.726], "birefringence": 0.217, "reflectance_below_the_gap": 0.318, "electronic_polarisability_Å3_per_formula_unit": 42.9, "electronic_permittivity_tensor": [[12.3, 0, 0], [0, 12.3, 0], [0, 0, 13.9]], "born_charges_e": [{"site": "La", "mean": 4.38, "tensor": [[4.1, 0, 0], [0, 4.1, 0], [0, 0, 4.93]]}, {"site": "Mg", "mean": 1.85, "tensor": [[2.03, 0.38, 0.29], [0.38, 1.53, 0.04], [0.01, 0.09, 1.99]]}, {"site": "Bi", "mean": -3.31, "tensor": [[-3.57, -0.56, 0.44], [-0.55, -2.72, -0.77], [0.57, -0.95, -3.63]]}]}, "structure": {"cell": {"a": 8.25, "c": 22.95}, "sites": [["La", "6c", 0, 0, 0.1663], ["Mg", "18f", 0.0022, 0.3343, 0.6235], ["Bi", "18f", 0.0014, 0.3319, 0.42]], "relaxed_in": "r²SCAN+rVV10", "starting_structure": "a guess, made by putting other elements into another crystal's structure, and relaxing or resizing it with learned potentials"}, "ground_state": {"method": "r²SCAN+rVV10", "program": "dft", "energy_above_hull_meV_per_atom": 0, "magnetic_order": "none"}, "notes_on_the_results": {"notes": ["Those differ slightly, which adds to the error of any difference between the runs, and can by itself fail a check.", "The field's k-mesh was a little too coarse. So HSE06's response is corrected by two thirds of the change that r²SCAN shows from that mesh to a converged one, since HSE06's electronic permittivity changed by about that share in our tests. Uncorrected, the mean electronic permittivity is 12.66.", "Where the gap without exact exchange is narrow or closed, as it is here, HSE06's electronic permittivity can be far off."]}, "run_times": {"this_property": ["HSE06 single point (14 atoms, 25 k-points): 15 s on 16 vCPUs (AMD EPYC).", "HSE06 DFPT permittivity and Born charges with their ground state, 2 runs (14 atoms): 32 min (25 k-points) and 6.5 h (81 k-points) on 32 vCPUs (AMD EPYC).", "r²SCAN DFPT permittivity and Born charges with their ground state, 2 runs (14 atoms): 94 s (25 k-points) and 4.4 min (81 k-points) on 16 vCPUs.", "r²SCAN DFPT permittivity and Born charges with their ground state (14 atoms, 4×4×4 k-mesh, 6×6×6 k-mesh for the density and further k-points of its own for the field's response): 2.8 min on 16 vCPUs (AMD EPYC).", "Together these used 227 vCPU-hours."]}}